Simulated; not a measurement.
{"formula": "RbPbTmCl6", "space_group": "P312", "property": "band gap", "method": {"name": "HSE06, without phonons or spin–orbit coupling, but for the values that name the coupling", "program": "Our DFT code (and our DFT code for the ground state's spin–orbit coupling)", "known_error": "In our tests on ten halides of Tl or Pb, HSE06 without spin–orbit coupling missed the measured gap by 0.3 eV on average, either way."}, "notes": ["HSE06's band edges were sought on its k-mesh, at points where the ground state's bands lie at or near their edges, and where its own levels pointed to a narrower gap. So a place that symmetry doesn't fix is usually taken from those bands, and is only rough.", "Real 4f levels can lie within the gap, and absorb light below it.", "In our tests on five halides of Tl or Pb, HSE06's gap with the coupling was 0.4 to 1.0 eV narrower than the measured one.", "Coordinates of k are in the reciprocal axes of the conventional cell.", "The remaining notes are on the crystal's structure and ground state.", "Tm is calculated as trivalent, with its 4f electrons held in the core, so their moment and levels are left out. Its PAW file is pslibrary's, regenerated with an added f projector that was set by agreement with VASP.", "Tm's empty 4f level may really lie below the conduction band, and narrow the gap."], "values": {"band_gap_eV": 5.5, "gap_type": "indirect", "valence_top_at": "near k = (0.33, 0.33, 0.28)", "conduction_bottom_at": "A", "least_direct_gap_eV": 5.63, "least_direct_gap_at": "A", "band_gap_with_spin_orbit_eV": 4.63, "least_direct_gap_with_spin_orbit_eV": 4.64}, "structure": {"cell": {"a": 7.235, "c": 6.604}, "sites": [["Rb", "1a", 0, 0, 0], ["Pb", "1d", "1/3", "2/3", 0.5], ["Tm", "1f", "2/3", "1/3", 0.5], ["Cl", "6l", 0.3866, 0.0295, 0.7285]], "relaxed_in": "r²SCAN+rVV10", "starting_structure": "a calculated one from the Alexandria database"}, "ground_state": {"method": "r²SCAN+rVV10", "program": "Our DFT code, and our DFT code for spin–orbit coupling", "energy_above_hull_meV_per_atom": 42, "band_gap_eV": 4.89, "band_gap_with_spin_orbit_eV": 4.02, "magnetic_order_without_4f_moments": "none"}, "notes_on_the_results": {"notes": ["The gap with spin–orbit coupling is HSE06's, less the 0.87 eV that the coupling takes from the gap in r²SCAN+rVV10 on this structure. That is only an estimate. The least direct gap with it is estimated in the same way. HSE06 itself wasn't run with the coupling, which the build that ran it can't add with 4f electrons in the core.", "The remaining notes are on the crystal's structure and ground state.", "The earlier builds can't add it with PAW files that hold 4f electrons in the core. The two runs' gaps are 4.02 eV with the coupling and 4.88 eV without it, and the gap that is given adds that change to the ground state's own."]}, "run_times": {"this_property": ["Our DFT code, HSE06 single point with band energies (9 atoms, 3×3×3 k-mesh, bands at 6 k-points): 2.2 min on 16 vCPUs (Intel Xeon)."]}}